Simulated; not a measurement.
{"formula": "K2PrErS4", "space_group": "P2/m", "property": "relaxed structure and formation energy", "method": {"name": "r²SCAN+rVV10", "program": "our DFT code"}, "notes": ["A learned potential took the relaxation's first steps, and DFT finished it. No distortion of lower symmetry was looked for, except any that an order of spins or orbitals brings, so the crystal may be unstable against one.", "The hull is built from a list of measured and predicted phases of these elements, in the same method. Most of those were relaxed by a learned potential and then loosely by DFT, which in a few left the potential's cell as it was.", "A label such as K1 counts that element's sites, in the structure's order.", "The formation energy is relative to bcc K, double hcp Pr, hcp Er (taken without spin, though weak 5d moments would lower that metal by about 20 meV per atom in r²SCAN with 4f frozen) and orthorhombic S₈.", "Our list of phases has no other structure of this formula, so none was compared.", "Pr and Er are calculated as trivalent, with their 4f electrons held in the core, so those moments and levels are left out. Their PAW files are pslibrary's, regenerated with an added f projector that was set by agreement with VASP.", "Holding 4f in the core leaves false steps in formation energy from one lanthanide to the next. The energy above the hull mostly cancels these steps. A frozen 4f shell overstates the lanthanides' contraction. In our r²SCAN tests against measured cells, insulators' volumes were typically 2% too large with Pr or Nd and 1 to 2% too small with Dy to Tm, against 0.5% too large with Y, La or Lu.", "The gap in r²SCAN+rVV10 is usually too narrow, but the 4f levels that are left out, above all Pr's and Tb's, can really lie inside a wide gap, and make the real one narrower still."], "values": {"formation_energy_eV_per_atom": -2.158, "energy_above_hull_meV_per_atom": 12, "band_gap_eV": 2.52, "gap_is_direct": true, "least_direct_gap_eV": 2.52, "density_g_per_cm3": 4.04, "volume_Å3_per_atom": 26.43, "magnetic_order_without_4f_moments": "none", "dimensions_of_bonding": 3, "is_polar": false, "nearest_neighbours_Å": {"Er–S": 2.74, "Pr–S": 2.85, "K–S": 3.14}, "neighbours": {"K1": "6 S (4 at 3.23 and 2 at 3.24 Å) [KS₆ octahedron, angles 79 to 101°]", "K2": "6 S at 3.14 Å [KS₆ octahedron, angles 78 to 102°]", "Pr": "6 S (4 at 2.85 and 2 at 2.86 Å) [PrS₆ octahedron, angles 84 to 96°]", "Er": "6 S (2 at 2.74 and 4 at 2.76 Å) [ErS₆ octahedron, angles 84 to 96°]", "S1": "1 Er at 2.74 Å, 2 Pr at 2.85 Å and 3 K (2 at 3.14 and 1 at 3.24 Å)", "S2": "2 Er at 2.76 Å, 1 Pr at 2.86 Å and 3 K (1 at 3.14 and 2 at 3.23 Å)"}, "lowest_mixture_of_other_formulas": [{"formula": "KErS2", "space_group": "R-3m", "share_of_atoms": 0.5, "formation_energy_eV_per_atom": -2.207, "structure_is_from": "the Materials Project"}, {"formula": "KPrS2", "space_group": "R-3m", "share_of_atoms": 0.5, "formation_energy_eV_per_atom": -2.134, "structure_is_from": "the Materials Project"}], "energy_above_that_mixture_meV_per_atom": 12}, "structure": {"cell": {"a": 7.097, "b": 4.092, "c": 7.654, "beta": 107.97}, "sites": [["K", "1a", 0, 0, 0], ["K", "1e", 0.5, 0.5, 0], ["Pr", "1f", 0, 0.5, 0.5], ["Er", "1g", 0.5, 0, 0.5], ["S", "2m", 0.2489, 0, 0.7098], ["S", "2n", 0.2765, 0.5, 0.2956]], "relaxed_in": "r²SCAN+rVV10", "before_relaxation": {"source": "a calculated one from the Alexandria database", "space_group": "P2/m", "cell": {"a": 7.148, "b": 4.124, "c": 7.762, "beta": 107.85}, "sites": [["K", "1a", 0, 0, 0], ["K", "1e", 0.5, 0.5, 0], ["Pr", "1f", 0, 0.5, 0.5], ["Er", "1g", 0.5, 0, 0.5], ["S", "2m", 0.2467, 0, 0.7065], ["S", "2n", 0.2766, 0.5, 0.2982]]}}, "notes_on_the_results": {"notes": ["Through its 6 S, Pr shares edges with 2 Pr and 4 Er. Through its 6 S, Er shares edges with 4 Pr and 2 Er. That count leaves out K.", "No moments survive from a start with parallel spins.", "The band gap is direct, at Γ. The conduction bands are as low at the zone-boundary point k = (0.5, 0.5, −0.5), to within 0.01 eV. Here k is in the reciprocal axes of the conventional cell."], "on_the_method": {"known_error": "On compounds with a large volume per atom in our tests, it missed measured formation enthalpies by 0.06 eV per atom and volumes by 1.7% on average. Its competing phases and elements may have used any of our builds. Put on one zero, their energies agreed within 0.13 meV per atom in nine of ten, but about one magnetic run in fifty ended in another state."}}, "run_times": {"relaxation_and_ground_state": ["The learned potential PET-OMat, first guess at the structure, which DFT may not use (8 atoms): 12 s on 4 vCPUs (AMD EPYC).", "Our DFT code, r²SCAN+rVV10 single point, 2 runs (8 atoms): 15 s (48 k-points, spin-polarised) and 19 s (200 k-points) on 4 vCPUs (Intel Xeon).", "Our DFT code, r²SCAN+rVV10 relaxation (8 atoms, 48 k-points, 5 steps): 20 s on 4 vCPUs (Intel Xeon).", "Our DFT code, r²SCAN+rVV10 single point with band energies (8 atoms, 48 k-points, bands at 111 k-points): 5 s on 16 vCPUs (Intel Xeon).", "Our DFT code, r²SCAN+rVV10 single point with band energies (8 atoms, 48 k-points, bands at 21 k-points): 11 s on 4 vCPUs (Intel Xeon).", "Together these used 6.5 vCPU-minutes."]}}